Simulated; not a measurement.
{"material": "amorphous Ge₂₇Sb₂₂Te₅₁", "family": "selector and phase-change alloys", "design": {"base": "Te", "second": "Sb", "second_percent": 22, "third": "Ge", "third_percent": 27, "fourth": null, "fourth_percent": 0}, "nominal_atomic_percent": {"Ge": 27.0, "Sb": 22.0, "Te": 51.0}, "method": "One cell of this glass, which learned potentials quenched from the melt and DFT then relaxed. One cell's values scatter about the glass's. The melts were cooled under a load, which was chosen to bring six trial glasses near their measured densities. So fast a quench leaves more disorder than a real glass has, and the composition may really crystallise or unmix. VASP then calculated the cells in r²SCAN+rVV10 at one k-point, without spin. A cell counts as relaxed if no force is over 0.15 eV/Å. A learned potential proposes how the ions follow a strain or a field, and directions in which it slides are pinned. That can leave one cell's modulus a fifth too high. The moduli are Voigt's averages, an upper bound. Neighbours are counted within 0.4 Å of the sum of their covalent radii but not across four-membered rings, and their means are over the atoms. The mean bond length averages each kind of bond's median. The formation energy is from the elements' crystals and molecules, whose runs had their own cutoff and k-meshes, with no correction. The electrons' responses are plain r²SCAN's. The spectrum is of independent electrons on a finer mesh, with the empty bands raised by HSE06's shift. Tauc's line is fitted where α is 100,000 to 400,000 per cm. The index is at 1550 nm, from that spectrum alone. The index leaves out the defects' absorption, below the Tauc gap or under 0.25 eV in r²SCAN. A nearly gapless cell's index can be a fifth from the others'.", "check_against_measurements": {"summary": "Against measurements on chalcogenide films and glasses, this method's mean error, and its root-mean-square error in a change, were: density 3% low and 4% (32 cases, and 1 with no value); Young's modulus 14% low and 20% (32 cases); index 7% high and 11% (18 cases); dielectric constant κ 4% high and 24% (8 cases, and 2 with no value); Tauc gap 22% low and 29% (27 cases). Over amorphous materials of all sorts, they were 1% high and 2% for 50 bond lengths, and 1% high and 13% for 53 coordination numbers. Between like materials the Tauc gap did no better than predicting no change. There were too few cases to judge dielectric constant κ. No formation energy or thermal conductivity was compared.", "properties": {"density": {"bar": "met", "least_change_taken_as_resolved": "10%"}, "Young's modulus": {"bar": "missed, with an error in a change of 20%, against a bar of 13% and 44% for predicting no change", "least_change_taken_as_resolved": "22%"}, "refractive index": {"bar": "missed, with an error in a change of 11%, against a bar of 3.5% and 22% for predicting no change", "least_change_taken_as_resolved": "13%"}, "mean bond length": {"bar": "missed, with an error in a change of 2.7% among films, against a bar of 2% and 22% for predicting no change", "least_change_taken_as_resolved": "4%"}, "mean coordination number": {"bar": "missed, with an error in a change of 13% (15% among films), against a bar of 10% and 69% for predicting no change", "least_change_taken_as_resolved": "17%"}}, "failed": {"Tauc gap, between like materials": "an error in a change of 29%, against a bar of 9% and 24% for predicting no change"}}, "atoms_in_the_cell": {"Ge": 27, "Sb": 22, "Te": 51}, "density_g_per_cm3": 5.541, "youngs_modulus_gpa": 23.482, "mean_coordination": 2.88, "mean_bond_length_angstrom": 2.774, "formation_energy_ev_per_atom": 0.052, "refractive_index": 4.671, "tauc_gap_ev": 0.679, "bulk_modulus_gpa": 19.305, "shear_modulus_gpa": 9.05, "electronic_dielectric_constant": 16.71, "hse06_gap_between_levels_at_gamma_ev": 0.886, "failures": [], "structure_from_the_learned_potential": {"cubic_cell_side_angstrom": 14.786, "positions_angstrom": {"Ge": [[5.474, 2.857, 4.258], [1.908, 10.463, 5.937], [0.935, 5.903, 10.687], [5.262, 9.734, 6.073], [12.491, 9.341, 12.08], [11.189, 5.074, 6.694], [10.802, 8.589, 5.23], [1.854, 14.266, 1.434], [5.176, 6.116, 12.113], [12.709, 1.592, 13.297], [3.682, 1.17, 1.532], [5.975, 14.77, 8.315], [6.545, 9.566, 13.087], [12.507, 13.16, 10.667], [0.317, 11.622, 12.323], [4.251, 12.494, 12.308], [2.751, 9.053, 11.786], [9.223, 2.199, 13.289], [7.647, 3.383, 8.511], [8.749, 5.032, 6.968], [8.351, 10.668, 6.447], [11.885, 0.412, 0.589], [6.275, 14.695, 13.624], [13.502, 3.882, 12.633], [13.286, 8.854, 4.974], [0.733, 6.545, 13.145], [14.313, 1.401, 10.053]], "Sb": [[5.32, 6.707, 3.01], [13.056, 12.214, 3.145], [14.153, 6.398, 5.196], [3.368, 3.623, 14.785], [12.712, 3.269, 3.225], [12.953, 6.745, 7.798], [8.518, 12.517, 4.512], [3.13, 8.58, 7.367], [3.633, 2.589, 10.71], [1.41, 3.747, 7.568], [9.58, 1.298, 6.049], [11.812, 2.607, 7.419], [11.17, 5.567, 4.078], [1.201, 3.84, 1.968], [8.508, 8.859, 1.656], [13.948, 4.436, 9.312], [8.583, 1.928, 1.968], [2.141, 10.459, 3.213], [2.272, 6.329, 5.719], [9.549, 6.695, 12.914], [4.168, 13.597, 4.564], [10.482, 10.694, 13.392]], "Te": [[5.176, 8.443, 10.729], [7.69, 5.127, 10.468], [13.43, 10.785, 10.051], [1.334, 2.965, 12.545], [10.483, 13.429, 6.387], [1.973, 1.113, 8.871], [14.181, 10.821, 6.446], [6.37, 11.207, 7.986], [5.684, 4.164, 1.787], [5.888, 14.625, 1.835], [8.843, 9.173, 11.572], [3.246, 5.205, 9.526], [10.934, 1.029, 3.4], [10.643, 10.068, 7.461], [10.363, 10.46, 3.313], [6.742, 7.073, 14.316], [10.084, 3.867, 0.345], [7.86, 11.221, 0.388], [4.144, 10.863, 14.352], [14.048, 9.625, 2.554], [1.563, 11.987, 0.08], [9.256, 14.727, 14.711], [3.131, 6.739, 14.139], [7.581, 7.01, 8.172], [14.056, 5.258, 0.194], [5.153, 5.329, 5.496], [12.041, 6.9, 11.295], [13.103, 14.337, 8.435], [13.955, 2.248, 5.614], [0.923, 8.291, 9.659], [6.651, 12.644, 11.46], [8.496, 0.948, 8.977], [14.345, 14.455, 12.172], [2.449, 11.599, 10.632], [5.218, 11.018, 3.732], [2.48, 7.137, 2.965], [10.874, 7.963, 0.331], [14.685, 9.094, 13.563], [10.118, 13.028, 11.625], [14.746, 1.302, 1.223], [10.919, 2.099, 11.353], [1.018, 13.21, 3.721], [5.189, 2.68, 7.907], [12.792, 12.677, 0.336], [2.948, 12.617, 6.99], [8.37, 4.72, 4.385], [2.907, 1.985, 4.049], [3.573, 0.102, 13.033], [6.567, 14.638, 5.67], [7.464, 8.388, 5.4], [6.724, 2.431, 12.669]]}}, "structure_relaxed_by_dft": {"cubic_cell_side_angstrom": 14.949, "positions_angstrom": {"Ge": [[5.64, 3.076, 4.892], [1.898, 10.637, 6.064], [1.065, 6.089, 10.58], [5.404, 9.502, 6.011], [12.735, 9.456, 12.218], [11.334, 4.963, 6.625], [10.986, 8.752, 5.096], [2.154, 14.47, 1.619], [5.198, 6.23, 12.408], [12.915, 1.731, 13.557], [4.036, 1.313, 1.801], [5.995, 0.072, 8.469], [6.686, 9.901, 12.736], [12.757, 13.43, 10.725], [0.243, 11.762, 12.69], [4.358, 12.714, 12.59], [2.65, 9.106, 11.869], [9.475, 2.379, 13.328], [7.787, 3.313, 8.662], [8.906, 4.872, 7.051], [8.479, 10.548, 6.502], [12.069, 0.456, 0.684], [6.491, 0.102, 13.742], [13.038, 4.335, 13.794], [13.447, 9.157, 4.969], [0.646, 5.815, 13.052], [14.411, 1.509, 10.001]], "Sb": [[5.094, 6.76, 3.135], [13.004, 12.344, 3.011], [14.112, 6.623, 5.144], [3.421, 3.838, 0.079], [12.329, 3.106, 2.805], [12.991, 6.761, 7.762], [8.699, 12.576, 4.713], [3.107, 8.645, 7.42], [3.59, 2.708, 10.968], [1.641, 3.816, 7.51], [9.674, 1.186, 6.214], [12.14, 2.473, 7.164], [11.102, 5.517, 3.994], [1.399, 3.654, 2.215], [8.244, 9.051, 1.39], [14.294, 4.606, 9.16], [8.353, 1.801, 1.78], [2.158, 10.678, 3.336], [1.937, 6.437, 5.9], [9.584, 6.861, 12.969], [4.248, 13.678, 4.783], [10.647, 10.859, 13.337]], "Te": [[5.079, 8.291, 10.75], [7.765, 5.158, 10.531], [13.677, 11.025, 10.265], [1.278, 3.172, 12.585], [10.649, 13.48, 6.574], [2.056, 1.111, 9.175], [14.334, 11.043, 6.568], [6.434, 10.919, 8.035], [5.618, 4.258, 1.922], [6.273, 14.732, 1.746], [9.056, 9.331, 11.452], [3.327, 5.237, 9.386], [10.345, 0.646, 3.464], [10.799, 9.961, 7.478], [10.474, 10.726, 3.231], [6.867, 7.225, 14.437], [10.477, 4.124, 0.089], [7.724, 11.395, 0.031], [4.4, 11.509, 14.946], [14.185, 9.82, 2.541], [1.676, 12.241, 0.207], [9.544, 0.065, 14.639], [2.999, 6.656, 14.244], [7.717, 6.915, 8.215], [14.041, 5.153, 1.337], [4.959, 5.602, 5.7], [12.154, 7.064, 11.388], [13.51, 14.397, 8.432], [13.961, 2.237, 5.06], [0.973, 8.56, 9.73], [6.618, 12.487, 11.42], [8.482, 0.916, 9.379], [14.501, 14.872, 12.254], [2.469, 11.757, 11.036], [5.177, 10.974, 3.748], [2.24, 7.046, 3.122], [10.768, 8.227, 0.249], [14.907, 9.194, 13.681], [10.348, 13.257, 11.597], [0.266, 1.269, 1.107], [11.291, 2.314, 11.463], [1.108, 13.366, 3.815], [5.352, 2.736, 7.798], [12.868, 12.84, 0.234], [3.124, 12.694, 7.179], [8.505, 4.296, 4.492], [3.284, 1.757, 4.413], [3.807, 0.267, 13.167], [6.682, 14.715, 5.837], [7.718, 8.3, 5.313], [6.891, 2.77, 13.256]]}}, "run_times": ["melt and quench on a learned NEP in LAMMPS, and an anneal on PET-MAD-S 1.6, 6 runs (100 atoms): 1,056 to 1,284 s each on 4 vCPUs (AMD EPYC).", "r²SCAN+rVV10 relaxation in VASP, 6 runs (100 atoms): 553 to 2,122 s each on 16 vCPUs (AMD EPYC, Intel Xeon).", "r²SCAN response to a field in VASP (100 atoms): 2,384 s on 16 vCPUs (AMD EPYC).", "r²SCAN+rVV10 force constants in VASP (100 atoms): 596 s on 16 vCPUs (AMD EPYC).", "r²SCAN+rVV10 elastic constants in VASP, 5 runs (100 atoms): 932 to 1,455 s each on 16 vCPUs (AMD EPYC, Intel Xeon).", "HSE06 levels in VASP, 4 runs (100 atoms): 183 to 254 s each on 16 vCPUs (AMD EPYC).", "r²SCAN optical spectrum in VASP, 4 runs (100 atoms): 362 to 651 s each on 16 vCPUs (AMD EPYC, Intel Xeon).", "r²SCAN response to a field in VASP, with no result, 3 runs: 64 to 7,663 s each on 16 vCPUs (AMD EPYC, Intel Xeon).", "r²SCAN+rVV10 elastic constants in VASP, with no result: 334 s on 16 vCPUs (Intel Xeon)."]}